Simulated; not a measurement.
{"formula": "W2RuIr", "space_group": "Pmma", "property": "Mössbauer parameters", "of": {"nucleus": "99Ru"}, "method": {"name": "r²SCAN", "program": "dft", "known_error": "In our tests its isomer shifts missed 11 measured ones by 0.06 mm/s on average, of a range of 1.9."}, "notes": ["The parameters are for atoms at rest. Velocities are for the γ ray of 89.4 keV. The coupling is eQVzz, for the excited level's tabulated quadrupole moment Q of +231 mb (Stone, IAEA, INDC(NDS)-0833, 2021).", "The isomer shift is against Ru metal, from the density at the nucleus by a straight line that is fitted to the measured shifts of 11 sites. Four of those are complex ions, which we calculated in salts of our own choice. We haven't compared this nucleus's calculated couplings with measured ones.", "Spin–orbit coupling is left out, which can move the gradients at and beside W and Ir. In our tests it moved some heavy elements' by next to nothing, and Bi's in Bi₂Se₃ by over half."], "values": {"sites": {"Ru": {"isomer_shift_mm_per_s": -0.01, "quadrupole_coupling_mm_per_s": -0.04, "Vzz_1e21_V_per_m2": -0.47, "asymmetry": 0.1, "Vzz_axis": "along a"}}}, "structure": {"cell": {"a": 3.922, "b": 3.852, "c": 7.843}, "sites": [["W", "2e", 0.25, 0, 0.1239], ["W", "2e", 0.25, 0, 0.6265], ["Ru", "2f", 0.25, 0.5, 0.8733], ["Ir", "2f", 0.25, 0.5, 0.3759]], "relaxed_in": "r²SCAN", "starting_structure": "a calculated one from the Alexandria database"}, "ground_state": {"method": "r²SCAN", "program": "dft", "energy_above_hull_meV_per_atom": 90, "magnetic_order": "none"}, "notes_on_the_results": {"notes": ["By Löwdin's projections, Ru's d orbitals hold 7.28 electrons, and dxy + dx²−y² − (dxz + dyz)/2 − dz² is −0.02, with z along the axis of Vzz. These counts move charge from anions to cations, so they compare only between sites with like neighbours, and to about 0.03 electron. A positive imbalance makes Vzz more positive, but uneven p orbitals, which aren't counted, often outweigh it."]}, "run_times": {"this_property": ["r²SCAN single point with electric field gradients, 2 runs (8 atoms): 13 s (1,568 k-points) and 50 s (3,328 k-points) on 16 vCPUs (Intel Xeon).", "r²SCAN single point (8 atoms, 800 k-points): 33 s on 4 vCPUs (Intel Xeon).", "Together these used 19 vCPU-minutes."]}}